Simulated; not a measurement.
{"formula": "C18H14ClNO2", "space_group": "P2_1", "property": "orbital make-up of the electronic states", "method": {"name": "r²SCAN+rVV10, with Löwdin's projections of the states", "program": "our DFT code", "known_error": "In our tests on 61 crystals, our DFT code and VASP agreed within 0.05 eV on a centre and 1 point on a share nine times in ten, but another choice of orbitals often changes a share by 10 to 60% of itself, and typically moves a centre by 0.1 eV, or by 0.3 for an early metal's d and 0.7 for a metal's p."}, "notes": ["Our DFT code projects the states on free atoms' orbitals, made orthogonal by Löwdin's method, and our own script averages over energy, so counts and shares are approximate.", "A shell's centre is the mean energy of the middle 80% of its filled states, over all its element's atoms, and its marks are the means around their 10% and 90% points. Its count includes its share of the bonds, so a formally empty shell has one too.", "What a shell has below the lowest energy that is counted, as in the 2s bands of N, O and F, is left out, so its count can be short.", "Energies are from the valence-band top, and states are counted down to −12 eV. A shell may have gaps between its marks, so its centre is a mean and needn't be a level. Weight in a distant band can pull a mark far out, and the centre too.", "The shares of the highest filled and the lowest empty state are means over any states that are degenerate with them. Those within 0.3 eV can differ, since a flatter band nearby can outweigh that state.", "The rest of the states lies in shells that aren't named, such as most elements' outer s, or in no orbital, as between the atoms.", "The remaining notes are on the crystal's structure and ground state.", "In a crystal of molecules, the gap in r²SCAN+rVV10 was typically 35 to 45% narrower than by G₀W₀ in our tests."], "structure": {"cell": {"a": 11.795, "b": 5.063, "c": 12.126, "beta": 94.8}, "sites": [["C", "2a", 0.0533, 0, 0.2877], ["C", "2a", 0.0595, 0.8133, 0.3703], ["C", "2a", 0.1245, 0.2304, 0.1285], ["C", "2a", 0.1395, 0.0249, 0.2147], ["C", "2a", 0.1533, 0.6425, 0.3827], ["C", "2a", 0.1779, 0.3034, 0.9282], ["C", "2a", 0.1987, 0.5546, 0.9876], ["C", "2a", 0.2112, 0.9729, 0.7858], ["C", "2a", 0.2178, 0.3046, 0.0568], ["C", "2a", 0.2316, 0.8501, 0.2278], ["C", "2a", 0.2395, 0.6606, 0.3107], ["C", "2a", 0.2473, 0.292, 0.4839], ["C", "2a", 0.2518, 0.1911, 0.8478], ["C", "2a", 0.2767, 0.8529, 0.7103], ["C", "2a", 0.3343, 0.246, 0.0867], ["C", "2a", 0.3595, 0.2909, 0.8314], ["C", "2a", 0.3836, 0.9558, 0.6962], ["C", "2a", 0.4254, 0.1745, 0.7553], ["H", "2a", -0.0058, 0.7985, 0.4277], ["H", "2a", 0.0183, 0.6341, 0.721], ["H", "2a", 0.0896, 0.2412, 0.9171], ["H", "2a", 0.1249, 0.6684, 0.0059], ["H", "2a", 0.1275, 0.897, 0.7991], ["H", "2a", 0.2259, 0.1621, 0.5504], ["H", "2a", 0.2587, 0.1765, 0.4097], ["H", "2a", 0.2451, 0.6834, 0.6626], ["H", "2a", 0.2751, 0.664, 0.9737], ["H", "2a", 0.2989, 0.8573, 0.1726], ["H", "2a", 0.3122, 0.5295, 0.3188], ["H", "2a", 0.3249, 0.4014, 0.5091], ["H", "2a", 0.3944, 0.4607, 0.8767], ["H", "2a", 0.5082, 0.2551, 0.7421], ["O", "2a", 0.0332, 0.3447, 0.1104], ["O", "2a", 0.1529, 0.4687, 0.4664], ["N", "2a", 0.4302, 0.2074, 0.1086], ["Cl", "2a", 0.4652, 0.8102, 0.5997]], "relaxed_in": "r²SCAN+rVV10", "starting_structure": "a measured one from the Crystallography Open Database"}, "values": {"filled_shells": {"C 2p": {"electrons_per_atom": 2.7, "centre_eV": -4.7, "lower_mark_eV": -9.3, "upper_mark_eV": -0.9}, "H 1s": {"electrons_per_atom": 0.7, "centre_eV": -5.57, "lower_mark_eV": -9.7, "upper_mark_eV": -2.8}, "O 2p": {"electrons_per_atom": 4.4, "centre_eV": -3.79, "lower_mark_eV": -7.4, "upper_mark_eV": -0.6}, "N 2p": {"electrons_per_atom": 3.5, "centre_eV": -2.98, "lower_mark_eV": -4.2, "upper_mark_eV": -1.5}, "Cl 3p": {"electrons_per_atom": 5.1, "centre_eV": -3.03, "lower_mark_eV": -6.3, "upper_mark_eV": -1.3}}, "shares_within_0.3_eV_of_the_valence_band_top_percent": {"C 2p": 71, "O 2p": 16, "Cl 3p": 9, "H 1s": 2, "N 2p": 1, "the rest": 1}, "shares_within_0.3_eV_of_the_conduction_band_bottom_percent": {"C 2p": 74, "O 2p": 20, "H 1s": 1, "the rest": 4}, "shares_of_the_highest_filled_state_percent": {"C 2p": 75, "O 2p": 11, "Cl 3p": 10, "H 1s": 2, "N 2p": 1, "the rest": 1}, "shares_of_the_lowest_empty_state_percent": {"C 2p": 75, "O 2p": 19, "H 1s": 1, "N 2p": 1, "the rest": 4}}, "ground_state": {"method": "r²SCAN+rVV10", "program": "our DFT code", "energy_above_hull_meV_per_atom": 287, "magnetic_order": "none"}, "notes_on_the_results": {"notes": ["The remaining notes are on the crystal's structure and ground state.", "Its volume ends 7% smaller than in the measured structure from which it began. The calculation leaves out thermal and zero-point expansion."]}, "run_times": {"this_property": ["Our DFT code, r²SCAN+rVV10 single point with density of states (72 atoms, 45 k-points, 275-point k-mesh for the density of states): 6.1 min on 16 vCPUs (Intel Xeon)."]}}